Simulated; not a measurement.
{"formula": "Hf2AlBi3", "space_group": "P-4m2", "property": "Bader charges", "method": {"name": "r²SCAN, with Bader's analysis of the density", "program": "our DFT code", "known_error": "In our tests on over 100 crystals, our DFT code's and VASP's mean charges of an element differed by 0.01 e in the median, and by about 0.3 e at most, in perchlorates, where our DFT code's match a calculation with all the electrons."}, "notes": ["Sites are numbered by element in the order of the structure's list, and are given only where an element's atoms differ by 0.05 e or more.", "A Bader charge is not an oxidation state: in a salt it's usually smaller, and in an alloy it also counts how the atoms share the space.", "Our own script averages the atoms' charges, and gives any maximum of the density on a bond between two like atoms of a non-metal or metalloid to those atoms.", "Electrons between the atoms, as in an electride, count as an atom's unless the density has a maximum there.", "The values leave out spin–orbit coupling."], "structure": {"cell": {"a": 4.041, "c": 8.866}, "sites": [["Hf", "2g", 0, 0.5, 0.2595], ["Al", "1a", 0, 0, 0], ["Bi", "1b", 0.5, 0.5, 0], ["Bi", "2g", 0, 0.5, 0.6196]], "relaxed_in": "r²SCAN", "starting_structure": "a calculated one from the Alexandria database"}, "values": {"mean_charges_e": {"Hf": 1.32, "Al": 0.31, "Bi": -0.98}, "charges_of_unlike_sites_e": {"Bi1": -1.25, "Bi2": -0.85}, "mean_basin_volumes_Å3": {"Hf": 16.9, "Al": 16.9, "Bi": 31.3}}, "ground_state": {"method": "r²SCAN", "program": "our DFT code", "energy_above_hull_meV_per_atom": 77, "magnetic_order": "none"}, "run_times": {"this_property": ["Our DFT code, r²SCAN single point with Bader charges (6 atoms, 576 k-points): 29 s on 4 vCPUs (Intel Xeon)."]}}